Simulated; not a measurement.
{"formula": "Ni3In", "space_group": "Pm-3m", "property": "relaxed structure and formation energy", "method": {"name": "r²SCAN", "program": "dft", "known_error": "On magnetic metals in our tests, it missed measured formation enthalpies by 0.08 eV per atom and volumes by 2% on average."}, "notes": ["A learned potential took the relaxation's first steps, and DFT finished it. No distortion of lower symmetry was looked for, except any that an order of spins or orbitals brings, so the crystal may be unstable against one.", "The hull is built from a list of measured and predicted phases of these elements, in the same method. Most of those were relaxed by a learned potential and then loosely by DFT, which in a few left the potential's cell as it was.", "In our tests the cohesive energies of 22 transition metals missed by 0.4 eV per atom on average, and a compound carries its elements' errors in proportion.", "The states at the Fermi level are averaged over about 0.1 eV.", "The formation energy is relative to ferromagnetic fcc Ni and tetragonal In.", "A real form can lie above another if it is made at high pressure or temperature. DFT can also misrank two forms, as r²SCAN puts rutile above anatase, and hcp Co above bcc.", "r²SCAN can give a metal moments that are too large, or that the real one lacks, and can choose the wrong order."], "structure": {"cell": {"a": 3.699}, "sites": [["Ni", "3c", 0, 0.5, 0.5], ["In", "1a", 0, 0, 0]], "relaxed_in": "r²SCAN", "before_relaxation": {"source": "a calculated one from the Materials Project", "space_group": "Pm-3m", "cell": {"a": 3.7}, "sites": [["Ni", "3c", 0, 0.5, 0.5], ["In", "1a", 0, 0, 0]]}}, "values": {"formation_energy_eV_per_atom": -0.04, "energy_above_hull_meV_per_atom": 71, "cohesive_energy_eV_per_atom": 4.13, "band_gap_eV": 0.0, "states_at_fermi_level_per_eV_per_atom": 0.67, "unenhanced_sommerfeld_coefficient_mJ_per_K2_per_mol_of_atoms": 1.58, "density_g_per_cm3": 9.55, "volume_Å3_per_atom": 12.65, "magnetic_order": "ferromagnetic", "kind_of_order_is_decided_in_this_method": true, "net_moment_μB_per_formula_unit": 0.92, "dimensions_of_bonding": 3, "is_polar": false, "nearest_neighbours_Å": {"Ni–In": 2.62, "Ni–Ni": 2.62}, "neighbours": {"Ni": "8 Ni at 2.62 Å and 4 In at 2.62 Å [cuboctahedron]", "In": "12 Ni at 2.62 Å [cuboctahedron]"}, "shortest_distances_of_other_pairs_Å": {"In–In": 3.7}, "lowest_mixture_of_other_formulas": [{"formula": "NiIn", "space_group": "P6/mmm", "share_of_atoms": 0.5, "formation_energy_eV_per_atom": -0.222, "structure_is_from": "the Materials Project"}, {"formula": "Ni", "share_of_atoms": 0.5}], "energy_above_that_mixture_meV_per_atom": 71}, "measured": ["Measured on InNi3 (P63/mmc): Sommerfeld coefficient 12.9 mJ/(K² mol of atoms) (with the phonons' share taken from Ni₃Sn, at a low temperature, from the heat capacity, on a sintered polycrystal).", "Measured on InNi3 (P63/mmc): band gap 0 eV (a metal, no gap).", "Measured on InNi3 (P63/mmc): formation enthalpy -46.93 kJ/mol (298.15 K, experimental value quoted from Schmid).", "Measured on InNi3 (P63/mmc): formation enthalpy -47.1 kJ/mol (at 298 K)."], "notes_on_the_results": {"notes": ["Another structure of this formula, one from the Materials Project in space group P6_3/mmc, lies 20 meV per atom below the crystal. That structure has a formation energy of −0.060 eV per atom and 12.7 Å³ per atom, and is listed with 8 atoms in its primitive cell. On its own mesh of k-points, that structure's gap is zero in r²SCAN (a full calculation may find another magnetic order). The Materials Project or the COD lists a sample in that space group.", "The relaxed crystal is itself among the listed phases, one from the Materials Project, and the Materials Project or the COD lists a sample in its space group."]}, "run_times": {"relaxation_and_ground_state": ["r²SCAN single point, 10 runs: from 4 s (4 atoms, 256 k-points, spin-polarised) to 97 s (8 atoms, 432 k-points, spin-polarised, light settings) on 4 vCPUs (Intel Xeon), summing to 5.2 min.", "r²SCAN single point (16 atoms, 256 k-points, spin-polarised, light settings): 13 s on 16 vCPUs (Intel Xeon).", "r²SCAN relaxation (4 atoms, 686 k-points, spin-polarised, 4 steps): 17 s on 4 vCPUs (Intel Xeon).", "r²SCAN relaxation (4 atoms, 4,394 k-points, spin-polarised, 4 steps): 25 s on 16 vCPUs (Intel Xeon).", "r²SCAN single point with band energies (4 atoms, 4,394 k-points, bands at 146 k-points, spin-polarised): 25 s on 4 vCPUs (Intel Xeon).", "Together these used 34 vCPU-minutes."]}}